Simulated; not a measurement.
{"formula": "KTlPb2Cl6", "space_group": "R3", "property": "relaxed structure and formation energy", "method": {"name": "r²SCAN+rVV10", "program": "dft"}, "notes": ["A learned potential took the relaxation's first steps, and DFT finished it. No distortion of lower symmetry was looked for, except any that an order of spins or orbitals brings, so the crystal may be unstable against one.", "The values with spin–orbit coupling rest on a further run, with no atom moved. All the others leave it out. In our tests on four compounds of Pb, formation energies lay 0.12 eV per atom below measured enthalpies on average without the coupling, and 0.03 below with it.", "The hull is built from a list of measured and predicted phases of these elements, in the same method. Most of those were relaxed by a learned potential and then loosely by DFT, which in a few left the potential's cell as it was.", "Without spin–orbit coupling, which lowers free atoms of Tl, Pb, Bi and Po, the cohesive energy is too high.", "A label such as Pb1 counts that element's sites, in the structure's order.", "The formation energy is relative to bcc K, hcp Tl, fcc Pb and Cl₂ molecules.", "Our list of phases has no other structure of this formula, so none was compared.", "Without spin–orbit coupling, the gap in r²SCAN+rVV10 of a halide of Tl or Pb is typically about 10% too narrow.", "With spin–orbit coupling a gap in r²SCAN+rVV10 is usually too narrow, so it needn't be nearer the real one than the gap without."], "structure": {"cell": {"a": 7.827, "c": 18.131}, "sites": [["K", "3a", 0, 0, 0], ["Tl", "3a", 0, 0, 0.4941], ["Pb", "3a", 0, 0, 0.2278], ["Pb", "3a", 0, 0, 0.7244], ["Cl", "9b", 0.0693, 0.3733, 0.2921], ["Cl", "9b", 0.0818, 0.7157, 0.7963]], "relaxed_in": "r²SCAN+rVV10", "before_relaxation": {"source": "a calculated one from the Alexandria database", "space_group": "R3", "cell": {"a": 7.794, "c": 19.681}, "sites": [["K", "3a", 0, 0, 0], ["Tl", "3a", 0, 0, 0.4982], ["Pb", "3a", 0, 0, 0.2142], ["Pb", "3a", 0, 0, 0.7133], ["Cl", "9b", 0.0673, 0.3568, 0.2869], ["Cl", "9b", 0.0776, 0.7226, 0.7876]]}}, "values": {"formation_energy_eV_per_atom": -1.538, "energy_above_hull_meV_per_atom": 56, "cohesive_energy_eV_per_atom": 3.27, "band_gap_eV": 3.64, "gap_is_direct": false, "least_direct_gap_eV": 3.76, "density_g_per_cm3": 4.51, "volume_Å3_per_atom": 32.06, "magnetic_order": "none", "formation_energy_with_spin_orbit_eV_per_atom": -1.457, "band_gap_with_spin_orbit_eV": 2.57, "least_direct_gap_with_spin_orbit_eV": 2.59, "dimensions_of_bonding": 3, "is_polar": true, "nearest_neighbours_Å": {"Pb–Cl": 2.82, "K–Cl": 3.1, "Tl–Cl": 3.18}, "neighbours": {"K": "6 Cl (3 at 3.10 and 3 at 3.21 Å)", "Tl": "6 Cl (3 at 3.18 and 3 at 3.24 Å)", "Pb1": "6 Cl (3 at 2.82 and 3 at 2.93 Å) [PbCl₆ octahedron, angles 83 to 105°]", "Pb2": "6 Cl (3 at 2.83 and 3 at 2.91 Å) [PbCl₆ octahedron, angles 82 to 102°]", "Cl1": "2 Pb at 2.83 and 2.93 Å, 1 K at 3.10 Å and 1 Tl at 3.24 Å", "Cl2": "2 Pb at 2.82 and 2.91 Å, 1 Tl at 3.18 Å and 1 K at 3.21 Å"}, "lowest_mixture_of_other_formulas": [{"formula": "KPb2Cl5", "space_group": "P2_1/c", "share_of_atoms": 0.8, "formation_energy_eV_per_atom": -1.688, "structure_is_from": "the Materials Project"}, {"formula": "TlCl", "space_group": "Pm-3m", "share_of_atoms": 0.2, "formation_energy_eV_per_atom": -1.214, "structure_is_from": "the Materials Project"}], "energy_above_that_mixture_meV_per_atom": 56}, "notes_on_the_results": {"notes": ["Through its 6 Cl, Tl shares a face with 1 Pb, edges with 3 Pb, and corners with 3 Pb. Through its 6 Cl, Pb1 shares edges with 3 Tl, and corners with 6 Pb (Pb–Cl–Pb 139 to 145°). Through its 6 Cl, Pb2 shares a face with 1 Tl, and corners with 3 Tl and 6 Pb (Pb–Cl–Pb 139 to 145°). That count leaves out K.", "No moments survive from a start with parallel spins.", "The band gap is indirect, from Γ to a point near k = (0.48, −0.27, 1.33). The least direct gap lies at a point near k = (0.06, 0.02, 0.04). Here k is in the reciprocal axes of the conventional cell."], "on_the_method": {"known_error": "On compounds with a large volume per atom in our tests, it missed measured formation enthalpies by 0.06 eV per atom and volumes by 1.7% on average. Its competing phases and elements may have used any of our builds. Put on one zero, their energies agreed within 0.13 meV per atom in nine of ten, but about one magnetic run in fifty ended in another state."}}, "run_times": {"relaxation_and_ground_state": ["The learned potential PET-MAD, first guess at the structure, which DFT may not use (10 atoms): 10 s on 4 vCPUs (Intel Xeon).", "r²SCAN+rVV10 single point, 2 runs (10 atoms, 3×3×3 k-mesh): 6 s and 10 s (spin-polarised) on 4 vCPUs.", "r²SCAN+rVV10 relaxation (10 atoms, 3×3×3 k-mesh, 9 steps): 16 s on 4 vCPUs (AMD EPYC).", "r²SCAN+rVV10 relaxation (10 atoms, 5×5×5 k-mesh, 2 steps): 6 s on 16 vCPUs (AMD EPYC).", "r²SCAN+rVV10 single point with band energies (10 atoms, 3×3×3 k-mesh, bands at 47 k-points): 12 s on 16 vCPUs (Intel Xeon).", "r²SCAN+rVV10 single point with band energies, 3 runs (10 atoms, 3×3×3 k-mesh): from 9 s (bands at 15 k-points) to 16 s (bands at 36 k-points) on 4 vCPUs (Intel Xeon), summing to 38 s.", "r²SCAN+rVV10+SOC single point with band energies, 2 runs (10 atoms, 3×3×3 k-mesh): 8 s (with a search for the band edges over many further k-points) and 9 s (bands at 11 k-points) on 16 vCPUs (Intel Xeon).", "Together these used 15 vCPU-minutes."]}}